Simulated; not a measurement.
{"film": "amorphous In–Ga–Zn oxide (In:Ga:Zn = 1:3:6)", "defect": "an oxygen vacancy", "method": "Plane-wave PAW DFT in VASP 6.6.1, with the potentials In_d, Ga_d_GW, Zn, O and H, at 450 eV, in a periodic amorphous cell of about 72 metal atoms, made self-consistent at the one k-point (¼, ¼, ¼). Each run begins with a rough one in PBEsol, which in a charged cell gives a BRMIX warning, as it starts from neutral atoms. Every run is a single point at a structure that r²SCAN relaxed in our DFT code, in a cell that a learned potential had quenched. A defect's structure is a minimum from a search about one site. It needn't be the lowest there, nor its charge the stable one. The cell has one defect for about 100 O, and a uniform background cancels any charge. Its O are matched to the perfect film's by the least movement, which also names any vacant site, and a distance from the defect is from the nearest of that site and its H. r²SCAN and LAK are meta-GGAs, and HSE06 is a screened hybrid. A shift is a core electron's binding energy, as XPS sees it, less its element's mean in the perfect cell. An initial-state shift has no hole, and is that of the depth of r²SCAN's 1s level, for the metals too. A shift with the hole comes from the cost in total energy of taking an electron from one atom's O 1s, In 3d, Ga 2p or Zn 2p shell and out of the cell, while the valence electrons relax, without spin, and the atoms and the other core electrons are held. That cost less the 1s level's depth is set against its mean over eight O, or two atoms of that metal, drawn at random from the perfect cell, and the difference is added to the initial-state shift. A defect's cell is aligned with the perfect one on the levels of the half of the atoms that lie furthest from the defect. The atoms described are any hydroxyl's O, the nearest metal to any H on metal and, where electrons are trapped, the nearby metal or pair of metals whose spheres gain most s electrons in r²SCAN. Beside an H, those must also match the metals that hold the electrons in our DFT code. If that leaves no O or no metal, the most changed one is added, which is that within 4 Å whose 1s level the defect moves most, up or down. In, Ga and Zn count as bonded to O within 2.65, 2.35 and 2.5 Å, and to H within 2.45, 2.2 and 2.25, and H to O within 1.3.", "film's_making": "The film is modelled by 8 cubic, periodic and stoichiometric cells of 154 atoms, with no surface and no hydrogen of their own. A learned potential cooled each from a melt, at 10 K/ps from 1,900 to 700 K, at no pressure. r²SCAN relaxed the cells to zero pressure, though a cube keeps a shear stress of about 1 GPa, and aged them: it put a vacancy (neutral, and +2) or a proton at each O, or a hydride beside each metal atom, relaxed, undid that and relaxed again, and kept any form that was over 0.04 eV lower with no O–O or metal–metal bond. A wider search can still find lower ones. A sputtered or ALD film isn't made so, and its structure may differ.", "known_errors": "An initial-state shift can have the wrong sign beside a defect: in our first 450 or so defects, r²SCAN's hole added 0.4 to 1.0 eV at a hydroxyl, and took 0.3 to 1.0 eV from a metal with trapped electrons, 0.2 ± 0.1 from a hydride's metal and 0.1 ± 0.2 from an O beside a vacancy. Beside a charged defect that was alone, with no free carriers, the shifts would be roughly 0.2 eV higher for each positive charge and lower for each negative one, which can be 100% of them, and that isn't added. The few drawn atoms leave the zero of the shifts with a hole unsure by about 0.04 eV, or 8% of a shift of 0.5 eV. In five defects' cells, a cutoff of 600 eV or four k-points moved r²SCAN's shifts by at most 0.01 eV, or 2% of their mean size. Between gases, such shifts were within about 5% of those of PySCF with all electrons, though each metal had only two or three gases. No larger cell was tried, and no second code has repeated a film.", "lab_check": "Against hydroxyls' measured O 1s shifts in eight crystalline hydroxides and oxyhydroxides, r²SCAN's were 14% (0.16 eV) off on average, mostly too small, which passes our bar of 25%. LAK's and HSE06's were 12% off. In amorphous InGaZnO₄, ZnGa₂O₄ and ZnAl₂O₄, seven separations of O 1s from a metal's line, less the same in that metal's own oxide, were 92% (0.23 eV) off in r²SCAN, which misses that bar, though the sources themselves scatter by 0.1 to 0.3 eV. The shifts of metal–metal bonds in GaSe and InSe had the right sign and were 33% too small, but are too few for a test. No shift at a vacancy or a hydride was checked.", "series": "XPS shifts: oxygen vacancies in amorphous In–Ga–Zn oxide (In:Ga:Zn = 1:3:6)", "cell": {"name": "cell 8, site 78", "atoms_with_no_defect": "In7 Ga21 Zn42 O84", "side_Å": 12.48, "film's_density_g/cm³": 5.44}, "charge": "+2", "metals_about_the_vacant_site_in_the_perfect_film": "GaZn3", "atoms_within_4_Å_of_the_defect_or_described_below,_by_their_numbers_in_this_cell,_xyz_in_Å": "the vacant site: 0.00 0.00 0.00; O 71: 1.39 -1.10 -0.75; Ga 13: 1.43 0.69 -1.22; Zn 35: 0.01 -2.11 0.39; O 87: 0.83 2.24 -0.10; Zn 58: 0.10 1.96 1.80; Zn 68: -2.51 -0.04 1.13; O 70: -1.80 1.63 1.54; O 83: -1.69 -1.72 1.62; O 91: -1.70 1.90 -1.69; O 128: 1.27 -2.10 1.86; O 90: 0.60 0.81 -2.91; O 74: 1.42 0.96 2.87; Ga 20: -0.53 3.22 -1.03; O 148: -1.09 -3.23 -0.58; Ga 11: -1.26 0.74 -3.14; O 82: 3.21 1.06 -1.09; Ga 22: 1.29 -0.86 3.20; O 76: -2.11 -0.83 -2.75; Ga 17: 2.85 -2.25 -1.03; O 139: -3.67 -0.98 -0.11", "atoms": [{"line": "O 1s of atom 87", "is": "the most changed O within 4 Å", "neighbours_(and_how_many_O_each_metal_has)": "Ga at 1.92 Å (4 O), Ga at 2.00 Å (4 O), Zn at 2.06 Å (4 O), Zn at 2.26 Å (4 O)", "from_the_defect_Å": 2.39, "in_the_perfect_film": "Ga at 1.83 Å (4 O), Zn at 1.92 Å (4 O), Zn at 1.93 Å (4 O)", "moved_from_there_Å": 0.52, "initial-state_shift_in_r²SCAN_eV": 1.29, "of_which_the_change_from_the_perfect_film_eV": 1.26, "shift_with_the_hole_eV": {"r²SCAN": 1.12, "LAK": 1.15, "HSE06": 1.2}}, {"line": "Ga 2p of atom 13", "is": "the most changed metal within 4 Å", "neighbours": "O at 1.83, 1.85, 1.88 and 2.00 Å; nearest metal Zn at 3.10 Å", "from_the_defect_Å": 2.0, "in_the_perfect_film": "O at 1.85, 1.85, 1.87 and 1.87 Å; nearest metal Zn at 2.91 Å", "moved_from_there_Å": 0.62, "initial-state_shift_in_r²SCAN_eV": 0.68, "of_which_the_change_from_the_perfect_film_eV": 0.59, "shift_with_the_hole_eV": {"r²SCAN": 0.64, "LAK": 0.65, "HSE06": 0.7}}], "other_atoms_within_4_Å": {"columns": "the atom (and its neighbours), its distance from the defect in Å, its initial-state shift in r²SCAN, and the change in that from the perfect film, in eV", "rows": ["O 71 (Ga2Zn, was Ga2Zn2) 1.92 0.35 0.40", "Zn 35 (4 O, was 5 O) 2.14 -0.11 0.28", "Zn 58 (4 O) 2.67 0.53 0.51", "Zn 68 (4 O) 2.75 0.26 0.27", "O 70 (InZn3) 2.88 0.28 -0.03", "O 83 (GaZn3) 2.91 0.01 0.45", "O 91 (Ga3) 3.06 0.43 -0.08", "O 128 (Ga2Zn) 3.08 0.15 -0.09", "O 90 (Ga2Zn) 3.08 0.59 0.14", "O 74 (GaZn3) 3.34 0.64 -0.04", "Ga 20 (4 O) 3.42 0.33 0.21", "O 148 (Zn3) 3.46 -0.84 -0.01", "Ga 11 (4 O) 3.46 -0.01 -0.03", "O 82 (GaZn2) 3.55 0.28 0.08", "Ga 22 (4 O) 3.56 -0.10 -0.02", "O 76 (Ga2Zn) 3.56 -0.09 -0.08", "Ga 17 (4 O) 3.77 0.25 0.24", "O 139 (GaZn3) 3.80 0.13 0.06"]}, "initial-state_shifts_in_r²SCAN_of_the_cell's_83_O": {"mean_change_from_the_perfect_film_of_the_12_within_4_Å_eV": 0.17, "greatest_eV": {"here": 1.29, "at_the_same_sites_in_the_perfect_film": 1.15}, "number_over_+0.8_eV": {"here": 2, "at_the_same_sites_in_the_perfect_film": 1}}, "rough_addition_to_the_shifts_beside_the_defect_if_it_were_alone,_with_no_background_or_free_carriers,_as_a_point_charge_in_the_film's_calculated_static_permittivity_eV": 0.46, "mean_seconds_for_one_hole_on_16_vCPUs,_with_the_last_two_starting_from_r²SCAN's_orbitals": {"the start in PBEsol": 174, "r²SCAN": 248, "LAK": 321, "HSE06": 1791}, "run_times": ["r²SCAN ground state, with core levels and field gradients, in VASP, 2 runs (153 to 154 atoms): 417 to 494 s each on 16 vCPUs (AMD EPYC, Intel Xeon).", "single points with a core hole in r²SCAN, then LAK, then HSE06, in VASP, 2 runs (153 atoms): 2,295 to 2,777 s each on 16 vCPUs (Intel Xeon).", "LAK ground state, with core levels and field gradients, in VASP (153 atoms): 682 s on 16 vCPUs (Intel Xeon).", "HSE06 ground state, with core levels and field gradients, in VASP (153 atoms): 2,959 s on 16 vCPUs (AMD EPYC)."]}